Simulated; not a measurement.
{"material": "amorphous Tm₂O₃ on monolayer WSe₂", "family": "amorphous insulators on monolayer channels", "design": {"channel": "WSe2", "host": "Tm", "guest": null, "share": 0.4, "nitrogen": 0}, "what": "one periodic stack of amorphous Tm₂O₃ and monolayer WSe₂, with two interfaces", "formula": "Tm46W12H8O73Se24", "method": "A stack is periodic, with one perfect trigonal prismatic sheet of 12 formula units between the two faces of a film of the insulator. The film was melted and quenched alone by the learned potential PET-MAD, with every mass set to 25 u, and four hydrogens on each face, which extra anions balance (two H₂O in an oxide). Restraints kept it within 21 Å, the anions apart, and each hydrogen on an anion near its face. That potential, with D3's dispersion, laid the sheet on the film and set the stack's height. Then r²SCAN+rVV10 relaxed its atoms for up to about eight steps at Γ, and r²SCAN at one other k-point lined up the sheet and the film's middle by the potentials at their atoms. The insulator's edges are medians over 6 cells of the glass alone, which PET-MAD quenched and r²SCAN relaxed. They are from PBE0 with 1/ε∞ of exact exchange, in one snapshot of PET-MAD's zero-point and 300 K vibrations. The sheet is cut from the 2H crystal, as r²SCAN+rVV10 relaxes that. Its edges are the free sheet's in HSE06, each moved as spin–orbit coupling moves r²SCAN's. The code is our DFT code, but for the crystal, the spin–orbit shifts and the glass's ε∞, which are VASP's.", "check_against_measurements": {"summary": "This method failed its check, against 20 barriers for holes by photoemission on MoS₂ and WS₂ of one or more layers. A change of insulator was 1.31 eV off (root mean square), where 0.5 was allowed and predicting no change gives 1.28. The values were 1.0 eV off, and the worst, one each of TiO₂ and ZnO, 2.5 eV. Three changes of channel on silica were 0.95 eV off, against 0.57. Six conduction edges by internal photoemission were from 0.4 eV too low to 1.4 eV too high. These figures are from before hydrogen was tethered to the anions in the melt. The channel's gap, which the barrier for electrons subtracts, is unchecked, as are the density, the permittivity and the bonds.", "properties": {}}, "known_limit": "Where our DFT code holds a lanthanide's 4f shell in the core, it uses pslibrary's PAW files with an added f projector. That projector was set by agreement with VASP, so a repeat in VASP isn't wholly independent.", "caveats": ["The barriers rest on the dipoles of the film's faces, which the potential and the assumed amount of hydrogen set, and the standard errors leave that out. The potential feels no long-range field, and nothing keeps a film unpolarised. So a stack's barriers are for the film's middle, between faces whose own can differ by 2 eV. An insulator that is grown on a sheet may meet it quite differently, and its screening of the sheet's gap isn't included.", "A stack has a gap if r²SCAN gives it over 0.3 eV at its one k-point. The others are averaged in, and the mean is unsound if they are the majority.", "The learned potential treated Tm as Lu. DFT has Tm with its 4f shell in the core, so the edges leave out any 4f levels.", "By our own rule, a cell is partly crystallised if its cations' strongest Bragg peak is over half a perfect crystal's. Glassy ones have 0.15 to 0.4 of it, and some lie between.", "The hybrid's gaps of these glasses can miss those of real films by about 2 eV either way. Silica's is 9.9 eV against a measured 8.9 (Afanas'ev and Stesmans, 2000).", "The quick quench leaves defects in some films, such as molecules of water, or silicon with under four anions."], "this_stack": {"electron_barrier_ev": 2.677, "hole_barrier_ev": 1.216, "r2scan_gap_at_one_k_point_ev": 1.939}, "mean_of_all_stacks": {"electron_barrier_ev": 2.587, "hole_barrier_ev": 1.307, "percent_with_a_gap": 100.0}, "partly_crystallised": false, "strongest_bragg_peak_of_the_cations": 0.42, "closest_pair_across_without_hydrogen": {"atoms": "Se–O", "angstrom": 2.82}, "hydrogens_on_no_anion": 0, "oxygens_with_two_or_more_hydrogens": 0, "quench_ps": 15.3, "structure_from_learned_potential": {"lattice_angstrom": [[11.424, 0.0, 0.0], [-5.712, 9.894, 0.0], [0.0, 0.0, 24.567]], "sites_fractional": [["W", 0.1677, 0.6772, 0.0519], ["Se", 0.834, 0.3431, 0.9841], ["Se", 0.8343, 0.3416, 0.1181], ["W", 0.3332, 0.0079, 0.0506], ["Se", 0.0018, 0.6763, 0.9839], ["Se", 0.0003, 0.6766, 0.1196], ["W", 0.1683, 0.1755, 0.0499], ["Se", 0.835, 0.8417, 0.9822], ["Se", 0.8348, 0.8436, 0.1161], ["W", 0.3363, 0.5094, 0.0513], ["Se", 0.0023, 0.1759, 0.9824], ["Se", 0.0011, 0.1751, 0.1175], ["W", 0.5016, 0.8426, 0.0509], ["Se", 0.1711, 0.5127, 0.9847], ["Se", 0.1679, 0.5085, 0.1188], ["W", 0.5013, 0.3425, 0.0503], ["Se", 0.1682, 0.0086, 0.9819], ["Se", 0.1677, 0.0096, 0.1182], ["W", 0.6688, 0.6749, 0.0502], ["Se", 0.3354, 0.3438, 0.9825], ["Se", 0.3343, 0.3413, 0.1182], ["W", 0.8345, 0.0097, 0.0494], ["Se", 0.5033, 0.6761, 0.9841], ["Se", 0.503, 0.6761, 0.1186], ["W", 0.6666, 0.1742, 0.0505], ["Se", 0.3339, 0.841, 0.9832], ["Se", 0.3354, 0.8432, 0.119], ["W", 0.8346, 0.5105, 0.0514], ["Se", 0.4993, 0.1741, 0.9834], ["Se", 0.5008, 0.1753, 0.1181], ["W", 0.0024, 0.843, 0.0503], ["Se", 0.6688, 0.5084, 0.9824], ["Se", 0.6671, 0.5085, 0.1186], ["W", 0.002, 0.3424, 0.0506], ["Se", 0.6666, 0.0081, 0.9824], ["Se", 0.6692, 0.0094, 0.1181], ["Tm", 0.8609, 0.7142, 0.2977], ["Tm", 0.5741, 0.7635, 0.7683], ["O", 0.9522, 0.5264, 0.6905], ["O", 0.7461, 0.7199, 0.3591], ["O", 0.6415, 0.2362, 0.6105], ["O", 0.4066, 0.7145, 0.7148], ["Tm", 0.8447, 0.4263, 0.8623], ["Tm", 0.6006, 0.3085, 0.3309], ["O", 0.8934, 0.161, 0.6299], ["O", 0.112, 0.1573, 0.7576], ["Tm", 0.1815, 0.0715, 0.3309], ["O", 0.9551, 0.822, 0.4465], ["O", 0.8391, 0.0663, 0.7924], ["Tm", 0.5494, 0.3146, 0.7988], ["O", 0.3246, 0.5092, 0.4032], ["O", 0.5488, 0.1432, 0.2685], ["Tm", 0.0991, 0.2072, 0.6675], ["O", 0.4457, 0.1119, 0.7689], ["O", 0.0319, 0.3319, 0.7089], ["Tm", 0.7801, 0.1292, 0.4401], ["O", 0.6121, 0.6784, 0.8454], ["Tm", 0.1527, 0.9266, 0.6588], ["O", 0.1209, 0.6459, 0.3166], ["O", 0.6287, 0.9324, 0.5907], ["Tm", 0.96, 0.1828, 0.319], ["O", 0.7785, 0.0209, 0.3633], ["Tm", 0.2093, 0.5381, 0.7117], ["Tm", 0.9587, 0.7784, 0.5313], ["O", 0.5283, 0.9116, 0.7939], ["O", 0.1221, 0.9888, 0.5358], ["O", 0.4971, 0.8172, 0.3415], ["O", 0.5894, 0.1496, 0.3891], ["O", 0.1123, 0.4391, 0.5012], ["O", 0.7129, 0.562, 0.6443], ["Tm", 0.6604, 0.4184, 0.5761], ["Tm", 0.1764, 0.5873, 0.8496], ["O", 0.9241, 0.3362, 0.4185], ["Tm", 0.0123, 0.2717, 0.7924], ["Tm", 0.6081, 0.7744, 0.5332], ["O", 0.2274, 0.787, 0.6606], ["Tm", 0.1206, 0.3403, 0.4236], ["Tm", 0.6485, 0.8171, 0.3947], ["Tm", 0.2622, 0.6743, 0.4997], ["O", 0.4904, 0.968, 0.6715], ["O", 0.3882, 0.2115, 0.3382], ["O", 0.2158, 0.4603, 0.7955], ["O", 0.1548, 0.2556, 0.5814], ["Tm", 0.6159, 0.0422, 0.325], ["O", 0.2518, 0.7284, 0.4192], ["O", 0.9276, 0.4168, 0.5834], ["Tm", 0.0777, 0.0446, 0.4581], ["O", 0.2215, 0.0063, 0.4112], ["O", 0.8582, 0.3271, 0.7957], ["O", 0.9649, 0.1473, 0.476], ["O", 0.9963, 0.9829, 0.6736], ["O", 0.3168, 0.1209, 0.6403], ["O", 0.2867, 0.258, 0.4702], ["O", 0.222, 0.5765, 0.6168], ["O", 0.7691, 0.2193, 0.513], ["O", 0.3792, 0.6508, 0.8686], ["O", 0.6366, 0.2292, 0.8614], ["Tm", 0.8193, 0.7851, 0.6447], ["Tm", 0.6828, 0.1162, 0.7947], ["O", 0.9862, 0.7618, 0.6176], ["Tm", 0.4995, 0.4926, 0.6726], ["O", 0.1924, 0.9259, 0.7438], ["O", 0.1889, 0.6885, 0.7768], ["O", 0.8867, 0.7427, 0.7391], ["O", 0.0129, 0.6221, 0.8605], ["O", 0.4594, 0.1562, 0.514], ["O", 0.572, 0.4012, 0.4144], ["O", 0.7966, 0.8042, 0.5615], ["Tm", 0.9712, 0.2511, 0.55], ["O", 0.399, 0.5949, 0.5139], ["Tm", 0.7583, 0.6, 0.4252], ["O", 0.5776, 0.3623, 0.7137], ["O", 0.9354, 0.5758, 0.4125], ["Tm", 0.061, 0.6229, 0.614], ["Tm", 0.1011, 0.785, 0.4011], ["Tm", 0.8646, 0.3224, 0.6628], ["O", 0.7404, 0.4924, 0.8103], ["Tm", 0.4081, 0.7808, 0.6262], ["Tm", 0.0407, 0.7571, 0.7944], ["Tm", 0.3017, 0.1775, 0.5565], ["O", 0.0634, 0.8478, 0.323], ["O", 0.0845, 0.1532, 0.3792], ["Tm", 0.2341, 0.0938, 0.7967], ["Tm", 0.9354, 0.4462, 0.3442], ["O", 0.0749, 0.6673, 0.524], ["Tm", 0.5075, 0.1631, 0.6792], ["O", 0.7268, 0.859, 0.7081], ["O", 0.8407, 0.835, 0.241], ["O", 0.7859, 0.539, 0.5112], ["Tm", 0.3116, 0.4688, 0.5832], ["O", 0.6408, 0.9271, 0.4695], ["Tm", 0.7866, 0.5342, 0.7238], ["Tm", 0.7037, 0.0107, 0.6658], ["O", 0.3739, 0.2923, 0.8339], ["Tm", 0.4426, 0.4749, 0.456], ["Tm", 0.3574, 0.8722, 0.7425], ["Tm", 0.4212, 0.1767, 0.4294], ["Tm", 0.9251, 0.4623, 0.49], ["Tm", 0.9272, 0.9531, 0.7597], ["O", 0.5079, 0.5481, 0.7548], ["O", 0.8056, 0.2405, 0.3093], ["Tm", 0.5715, 0.0635, 0.5447], ["O", 0.2866, 0.4068, 0.6728], ["O", 0.0221, 0.3722, 0.8756], ["O", 0.5067, 0.6497, 0.6167], ["O", 0.0972, 0.3965, 0.3381], ["O", 0.3924, 0.8478, 0.5453], ["Tm", 0.4044, 0.4905, 0.8278], ["Tm", 0.2975, 0.6439, 0.3536], ["O", 0.7034, 0.1732, 0.7118], ["O", 0.7814, 0.4994, 0.3126], ["O", 0.0502, 0.0951, 0.2683], ["O", 0.0492, 0.9335, 0.8262], ["O", 0.4627, 0.3914, 0.5797], ["O", 0.6263, 0.669, 0.4581], ["H", 0.1207, 0.7239, 0.301], ["H", 0.4616, 0.1105, 0.2523], ["H", 0.7932, 0.8261, 0.2078], ["H", 0.987, 0.0105, 0.2499], ["H", 0.579, 0.1873, 0.8927], ["H", 0.6801, 0.6524, 0.8405], ["H", 0.4565, 0.7161, 0.8886], ["H", 0.0364, 0.3397, 0.9098]]}, "structure_after_r2scan": {"lattice_angstrom": [[11.424, 0.0, 0.0], [-5.712, 9.894, 0.0], [0.0, 0.0, 24.567]], "sites_fractional": [["W", 0.1818, 0.7398, 0.0592], ["Se", 0.849, 0.4065, 0.9914], ["Se", 0.8494, 0.4067, 0.1268], ["W", 0.3492, 0.0729, 0.0592], ["Se", 0.0163, 0.7413, 0.9908], ["Se", 0.0155, 0.7405, 0.1274], ["W", 0.1851, 0.2399, 0.0595], ["Se", 0.8499, 0.9066, 0.99], ["Se", 0.8502, 0.9098, 0.1259], ["W", 0.3499, 0.5736, 0.059], ["Se", 0.0183, 0.2387, 0.9925], ["Se", 0.0161, 0.2393, 0.1268], ["W", 0.5168, 0.9072, 0.0592], ["Se", 0.183, 0.5739, 0.9914], ["Se", 0.1827, 0.5731, 0.1272], ["W", 0.5169, 0.407, 0.0588], ["Se", 0.1835, 0.0732, 0.9909], ["Se", 0.1833, 0.0729, 0.1276], ["W", 0.6846, 0.7408, 0.0588], ["Se", 0.3501, 0.4073, 0.9908], ["Se", 0.3509, 0.4074, 0.1272], ["W", 0.8482, 0.073, 0.0582], ["Se", 0.5178, 0.741, 0.9917], ["Se", 0.5175, 0.7404, 0.127], ["W", 0.682, 0.239, 0.059], ["Se", 0.3492, 0.9059, 0.9911], ["Se", 0.3494, 0.9062, 0.1272], ["W", 0.8499, 0.5745, 0.0589], ["Se", 0.5151, 0.2392, 0.9911], ["Se", 0.5162, 0.2401, 0.1271], ["W", 0.0163, 0.9075, 0.059], ["Se", 0.6834, 0.5737, 0.9904], ["Se", 0.6833, 0.5736, 0.1269], ["W", 0.0168, 0.407, 0.0591], ["Se", 0.6816, 0.0729, 0.9903], ["Se", 0.6833, 0.0736, 0.1272], ["Tm", 0.857, 0.6919, 0.2929], ["Tm", 0.5711, 0.7428, 0.7676], ["O", 0.9647, 0.51, 0.6873], ["O", 0.7443, 0.7033, 0.354], ["O", 0.6385, 0.2133, 0.6072], ["O", 0.4006, 0.6866, 0.7175], ["Tm", 0.8403, 0.4138, 0.8612], ["Tm", 0.5984, 0.2897, 0.327], ["O", 0.8944, 0.1464, 0.6274], ["O", 0.1098, 0.141, 0.7577], ["Tm", 0.1757, 0.052, 0.3249], ["O", 0.9518, 0.803, 0.4413], ["O", 0.8287, 0.0485, 0.7861], ["Tm", 0.552, 0.3224, 0.7926], ["O", 0.3215, 0.4943, 0.4002], ["O", 0.5351, 0.1196, 0.2642], ["Tm", 0.0987, 0.1923, 0.6656], ["O", 0.4565, 0.1087, 0.7685], ["O", 0.0273, 0.3126, 0.7077], ["Tm", 0.7738, 0.114, 0.4346], ["O", 0.591, 0.6589, 0.8492], ["Tm", 0.145, 0.9008, 0.6629], ["O", 0.1166, 0.6296, 0.3102], ["O", 0.6304, 0.9169, 0.5903], ["Tm", 0.9534, 0.1651, 0.3138], ["O", 0.7732, 0.0034, 0.358], ["Tm", 0.1926, 0.5252, 0.7099], ["Tm", 0.9575, 0.7615, 0.5268], ["O", 0.5253, 0.8911, 0.7947], ["O", 0.118, 0.9721, 0.5291], ["O", 0.4934, 0.796, 0.3361], ["O", 0.5851, 0.1284, 0.3847], ["O", 0.1077, 0.4197, 0.4974], ["O", 0.7168, 0.5496, 0.6407], ["Tm", 0.662, 0.4008, 0.5737], ["Tm", 0.1713, 0.5702, 0.8523], ["O", 0.9219, 0.3194, 0.4121], ["Tm", 0.0046, 0.2535, 0.7907], ["Tm", 0.603, 0.7565, 0.5301], ["O", 0.2238, 0.7606, 0.6643], ["Tm", 0.117, 0.323, 0.4188], ["Tm", 0.6448, 0.7989, 0.3909], ["Tm", 0.2613, 0.6517, 0.4944], ["O", 0.4897, 0.9464, 0.6738], ["O", 0.3837, 0.1893, 0.3309], ["O", 0.2053, 0.4448, 0.795], ["O", 0.1536, 0.2369, 0.5788], ["Tm", 0.6088, 0.0214, 0.3193], ["O", 0.2475, 0.706, 0.4134], ["O", 0.9207, 0.4015, 0.5791], ["Tm", 0.0725, 0.0266, 0.4524], ["O", 0.2165, 0.9893, 0.4045], ["O", 0.8516, 0.3087, 0.7962], ["O", 0.9623, 0.1327, 0.4703], ["O", 0.9931, 0.9671, 0.6722], ["O", 0.3088, 0.0905, 0.6384], ["O", 0.2854, 0.2381, 0.4659], ["O", 0.2212, 0.5586, 0.614], ["O", 0.7682, 0.2048, 0.5082], ["O", 0.3589, 0.6093, 0.8835], ["O", 0.6315, 0.2297, 0.861], ["Tm", 0.8159, 0.7708, 0.6394], ["Tm", 0.6688, 0.1034, 0.7926], ["O", 0.9866, 0.7464, 0.6142], ["Tm", 0.4994, 0.4787, 0.6719], ["O", 0.1947, 0.9109, 0.7481], ["O", 0.1822, 0.673, 0.7803], ["O", 0.8984, 0.7327, 0.7357], ["O", 0.0115, 0.6109, 0.8679], ["O", 0.4531, 0.1313, 0.5101], ["O", 0.5684, 0.3799, 0.4085], ["O", 0.7941, 0.7865, 0.5565], ["Tm", 0.97, 0.2321, 0.5458], ["O", 0.3984, 0.5724, 0.5111], ["Tm", 0.7554, 0.5822, 0.4211], ["O", 0.5857, 0.3496, 0.7073], ["O", 0.9315, 0.5581, 0.4066], ["Tm", 0.0621, 0.606, 0.6083], ["Tm", 0.0994, 0.7666, 0.3966], ["Tm", 0.8609, 0.3037, 0.6583], ["O", 0.7547, 0.4911, 0.8053], ["Tm", 0.4087, 0.7618, 0.6258], ["Tm", 0.0343, 0.7414, 0.7989], ["Tm", 0.2974, 0.1541, 0.5545], ["O", 0.0613, 0.8289, 0.3172], ["O", 0.0809, 0.1376, 0.3726], ["Tm", 0.2333, 0.0803, 0.7981], ["Tm", 0.9333, 0.4308, 0.3385], ["O", 0.0744, 0.65, 0.5184], ["Tm", 0.5053, 0.1443, 0.6767], ["O", 0.7216, 0.8339, 0.7068], ["O", 0.8181, 0.7878, 0.2289], ["O", 0.7834, 0.5221, 0.5066], ["Tm", 0.3112, 0.4491, 0.5816], ["O", 0.6369, 0.9113, 0.4661], ["Tm", 0.7991, 0.5249, 0.7176], ["Tm", 0.7046, 0.9939, 0.6663], ["O", 0.3722, 0.2774, 0.8362], ["Tm", 0.4393, 0.4557, 0.4522], ["Tm", 0.3537, 0.852, 0.7436], ["Tm", 0.4165, 0.1563, 0.4259], ["Tm", 0.9212, 0.4436, 0.4852], ["Tm", 0.925, 0.9381, 0.7572], ["O", 0.5117, 0.5148, 0.759], ["O", 0.7981, 0.223, 0.3041], ["Tm", 0.5725, 0.0444, 0.5409], ["O", 0.2862, 0.3912, 0.6716], ["O", 0.0142, 0.3587, 0.8772], ["O", 0.5078, 0.6339, 0.6152], ["O", 0.0964, 0.3814, 0.332], ["O", 0.3957, 0.8208, 0.5428], ["Tm", 0.3877, 0.4668, 0.828], ["Tm", 0.2909, 0.6212, 0.3469], ["O", 0.7021, 0.1595, 0.7095], ["O", 0.7777, 0.4802, 0.3076], ["O", 0.0304, 0.0643, 0.2621], ["O", 0.0447, 0.9213, 0.8273], ["O", 0.4612, 0.369, 0.5808], ["O", 0.6238, 0.6517, 0.4539], ["H", 0.1143, 0.7091, 0.2971], ["H", 0.4408, 0.0932, 0.2621], ["H", 0.7385, 0.794, 0.2227], ["H", 0.9678, 0.9796, 0.2439], ["H", 0.5604, 0.1859, 0.8874], ["H", 0.6632, 0.6381, 0.8463], ["H", 0.4518, 0.6754, 0.8914], ["H", 0.0273, 0.3247, 0.9113]]}, "definitions": "The barrier for holes is the channel's valence edge less the insulator's, and that for electrons is the insulator's conduction edge less the channel's. By our own rule, the glass's valence edge passes over one filled level for every 20 anions, which in oxides usually puts it 0.2 to 0.7 eV under the highest, and with nitrogen can put it further. Its conduction edge passes over up to as many empty levels that are spread over fewer than ten atoms.", "run_times": ["r²SCAN and HSE06 on the channel in our DFT code, 2 runs (3 to 12 atoms): 24 to 45 s each on 16 vCPUs (AMD EPYC, Intel Xeon).", "melt, quench and vibrations of the glass with PET-MAD, 6 runs (100 atoms): 1,040 to 2,305 s each on 4 vCPUs (AMD EPYC, Intel Xeon).", "r²SCAN relaxation of the glass in our DFT code, 6 runs (100 atoms): 101 to 878 s each on 16 vCPUs (AMD EPYC, Intel Xeon).", "levels of the glass in our DFT code, once with HSE06 and twice with dielectric-dependent PBE0, 6 runs (100 atoms): 205 to 472 s each on 16 vCPUs (AMD EPYC, Intel Xeon).", "melt and quench of the film with PET-MAD, 16 runs (127 atoms): 1,389 to 2,762 s each on 4 vCPUs (AMD EPYC).", "relaxation of the sheet on the film with PET-MAD and D3, 16 runs (163 atoms): 374 to 580 s each on 4 vCPUs (AMD EPYC, Intel Xeon).", "r²SCAN+rVV10 relaxation of the stack in our DFT code, 16 runs (163 atoms): 100 to 180 s each on 16 vCPUs (AMD EPYC)."]}